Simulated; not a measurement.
{"formula": "Sr2CrTaO6", "space_group": "I4/m", "property": "band gap and magnetic moments under pressure", "method": {"name": "r²SCAN+U (U = 1 eV on Cr), from cells of slightly less and more volume with the shape and atoms relaxed, at 0 K", "program": "dft", "known_error": "In our tests of r²SCAN on nine mostly stiff crystals without moments, the gap's dE/d ln V was on average 1.0 eV from the measured one and its dE/dP 7 meV per GPa, though a soft crystal's error per GPa can be many times that, and those tests say nothing of a magnet's slopes."}, "notes": ["The slopes leave out spin–orbit coupling, which can change them.", "The remaining notes are on the crystal's structure and ground state.", "In our tests on oxides, the gap in r²SCAN with a U missed measured ones by 0.5 eV on average, and was about as often too wide as too narrow.", "r²SCAN+U can choose the wrong magnetic order, or give one to a crystal that really has none."], "caution": "Some of these results are doubtful; see the notes after them.", "structure": {"cell": {"a": 5.565, "c": 7.92}, "sites": [["Sr", "4d", 0, 0.5, 0.25], ["Cr", "2a", 0, 0, 0], ["Ta", "2b", 0, 0, 0.5], ["O", "4e", 0, 0, 0.2502], ["O", "8h", 0.223, 0.2774, 0]], "relaxed_in": "r²SCAN+U (U = 1 eV on Cr)", "starting_structure": "a calculated one from the Alexandria database"}, "values": {"gap_slope_with_pressure_meV_per_GPa": -16.9, "gap_slope_with_log_volume_eV": 3.05, "least_direct_gap_slope_with_log_volume_eV": 2.58, "log_moment_slope_with_log_volume": 0.19, "hydrostatic_bulk_modulus_GPa": 181}, "ground_state": {"method": "r²SCAN+U", "program": "dft", "energy_above_hull_meV_per_atom": 0, "band_gap_eV": 2.71, "band_gap_with_spin_orbit_eV": 2.7, "magnetic_order": "antiferromagnetic"}, "notes_on_the_results": {"notes": ["With 2% less and more volume (steps of 0.02 in ln V), and the shape and atoms relaxed, in the same magnetic order, the pressure changes by +3.77 and −3.45 GPa, which is a bulk modulus of 181 GPa. Each 1% of volume changes a by 0.35% and c by 0.29%.", "The r²SCAN+U gap changes by −62 meV when squeezed and by +60 meV when stretched, so dE/d ln V is 3.05 eV and dE/dP is −16.9 meV per GPa.", "The least direct gap changes by −52 meV when squeezed and by +51 meV when stretched, so its dE/d ln V is 2.58 eV and its dE/dP is −14.3 meV per GPa.", "The integral of the spin density's size, which is 0.31 μB per atom, changes by −0.38% when squeezed and by +0.39% when stretched, so d ln m/d ln V is 0.19.", "Its elastic constants didn't settle whether the structure is mechanically stable, and these results are for it with its symmetry kept.", "The remaining notes are on the crystal's structure and ground state.", "The crystal's relaxation began in space group P2_1/c with 20 atoms in the primitive cell, and ended within 0.03 Å of the higher symmetry of space group I4/m."]}, "run_times": {"this_property": ["r²SCAN+U relaxation in a fixed cell, 11 runs (40 atoms, 90 k-points, spin-polarised): from 44 s (1 step) to 5.1 min (5 steps) on 16 vCPUs, summing to 24 min.", "r²SCAN+U single point, 2 runs (20 atoms, 150 k-points, spin-polarised): 18 to 40 s each on 16 vCPUs.", "r²SCAN+U single point with band energies, 3 runs (20 atoms, 150 k-points, spin-polarised): from 17 s (bands at 67 k-points) to 33 s (bands at 68 k-points) on 16 vCPUs, summing to 74 s.", "Together these used 6.9 vCPU-hours."]}}